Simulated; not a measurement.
{"formula": "Mn6O11F", "space_group": "Cm", "property": "relaxed structure and formation energy", "method": {"name": "r²SCAN+U (U = 1.7 eV on Mn)", "program": "dft", "known_error": "On oxides and halides with a U in our tests, it missed measured formation enthalpies by 0.03 eV per atom and volumes by 1% on average. Its competing phases and elements may have used any of our builds. Put on one zero, their energies agreed within 0.13 meV per atom in nine of ten, but about one magnetic run in fifty ended in another state."}, "notes": ["A learned potential took the relaxation's first steps, and DFT finished it. No distortion of lower symmetry was looked for, except any that an order of spins or orbitals brings, so the crystal may be unstable against one.", "The hull is built from a list of measured and predicted phases of these elements, in the same method. Most of those were relaxed by a learned potential and then loosely by DFT, which in a few left the potential's cell as it was.", "The energies of the metals with a U, and of O₂, F₂ and Cl₂, each have a shift that is fitted to measured formation enthalpies.", "In our tests on fluorides of Cr and Co, the method favoured the metal's higher valence by about 0.2 eV per metal atom, which bears on the energy above the hull.", "A label such as Mn1 counts that element's sites, in the structure's order.", "The formation energy is relative to Mn's fitted energy, O₂'s fitted energy and F₂'s fitted energy.", "In our tests on oxides, the gap in r²SCAN with a U missed measured ones by 0.5 eV on average, and was about as often too wide as too narrow.", "r²SCAN+U can choose the wrong magnetic order, or give one to a crystal that really has none."], "caution": "Some of these results are doubtful; see the notes after them.", "structure": {"cell": {"a": 8.601, "b": 6.198, "c": 6.994, "beta": 113.18}, "sites": [["Mn", "2a", 0, 0, 0], ["Mn", "2a", 0.0037, 0, 0.4826], ["Mn", "2a", 0.3293, 0, 0.8286], ["Mn", "2a", 0.3345, 0, 0.3191], ["Mn", "2a", 0.6525, 0, 0.6627], ["Mn", "2a", 0.6666, 0, 0.1607], ["O", "2a", 0.1064, 0, 0.2809], ["O", "2a", 0.23, 0, 0.0267], ["O", "2a", 0.4297, 0, 0.6209], ["O", "2a", 0.5665, 0, 0.3666], ["O", "2a", 0.7645, 0, 0.9571], ["O", "4b", -0.0026, 0.3052, 0.9918], ["O", "4b", 0.1652, 0.1963, 0.6635], ["O", "4b", 0.3307, 0.3049, 0.3221], ["F", "2a", 0.8866, 0, 0.6941]], "relaxed_in": "r²SCAN+U (U = 1.7 eV on Mn)", "before_relaxation": {"source": "a calculated one from the Materials Project", "space_group": "Cm", "cell": {"a": 8.744, "b": 6.316, "c": 7.087, "beta": 112.45}, "sites": [["Mn", "2a", 0, 0, 0], ["Mn", "2a", 0.0055, 0, 0.4788], ["Mn", "2a", 0.3304, 0, 0.8284], ["Mn", "2a", 0.3371, 0, 0.3212], ["Mn", "2a", 0.6548, 0, 0.6578], ["Mn", "2a", 0.6671, 0, 0.1558], ["O", "2a", 0.1052, 0, 0.2879], ["O", "2a", 0.2309, 0, 0.0291], ["O", "2a", 0.4316, 0, 0.6193], ["O", "2a", 0.5646, 0, 0.3616], ["O", "2a", 0.7665, 0, 0.9518], ["O", "4b", 0, 0.305, 0.9892], ["O", "4b", 0.1649, 0.195, 0.6557], ["O", "4b", 0.3337, 0.306, 0.326], ["F", "2a", 0.8966, 0, 0.6899]]}}, "values": {"formation_energy_eV_per_atom": -1.898, "energy_above_hull_meV_per_atom": 30, "band_gap_eV": 0.19, "density_g_per_cm3": 5.08, "volume_Å3_per_atom": 9.52, "magnetic_order": "ferrimagnetic", "kind_of_order_is_decided_in_this_method": false, "net_moment_μB_per_formula_unit": 7.0, "dimensions_of_bonding": 3, "is_polar": true, "nearest_neighbours_Å": {"Mn–O": 1.81, "Mn–F": 1.94}, "neighbours": {"Mn1 and Mn2": "5 O at 1.81 to 1.94 Å and 1 F at 1.97 to 2.09 Å [MnO₅F octahedron, angles 78 to 103°]", "Mn3, Mn4 and Mn6": "6 O at 1.86 to 1.96 Å [MnO₆ octahedron, angles 79 to 102°]", "Mn5": "5 O at 1.82 to 1.91 Å and 1 F at 1.94 Å [MnO₅F octahedron, angles 79 to 103°]", "O1, O2, O6, O7 and O8": "3 Mn at 1.81 to 1.94 Å", "O3, O4 and O5": "3 Mn at 1.82 to 1.96 Å", "F": "3 Mn (1 at 1.94, 1 at 1.97 and 1 at 2.09 Å)"}, "shortest_distances_of_other_pairs_Å": {"Mn–Mn": 2.84}, "lowest_mixture_of_other_formulas": [{"formula": "MnO2", "space_group": "P4_2/mnm", "share_of_atoms": 0.917, "formation_energy_eV_per_atom": -1.836, "structure_is_from": "the Materials Project"}, {"formula": "MnF2", "space_group": "P4_2/mnm", "share_of_atoms": 0.083, "formation_energy_eV_per_atom": -2.953, "structure_is_from": "the Materials Project"}], "energy_above_that_mixture_meV_per_atom": 30}, "notes_on_the_results": {"notes": ["Through their 5 O and 1 F, Mn1, Mn2 and Mn5 each share edges with 2 Mn, and corners with 8 Mn (Mn–O/F–Mn 127 to 135°). Through their 6 O, Mn3, Mn4 and Mn6 each share edges with 2 Mn, and corners with 8 Mn (Mn–O–Mn 128 to 135°).", "Another structure of this formula, one from the Materials Project in space group Amm2, lies 5 meV per atom below the crystal. That structure has a formation energy of −1.903 eV per atom and 9.5 Å³ per atom, and is listed with 18 atoms in its primitive cell. On its own mesh of k-points, that structure's gap is zero in r²SCAN+U (a full calculation may find another magnetic order, and a gap that differs by about 1 eV).", "The magnetic order is undecided, since the runs disagree on how the lowest states rank.", "Against the structure on which the magnetic orders were first compared, the lowest one's relaxation shifts atoms by up to 0.08 Å.", "Occupations of the d shells' natural orbitals, out of 1 for each spin, with U = 1.7 eV on Mn: Mn1, majority 0.99 × 3, 0.59, 0.47 and minority 0.30, 0.26, 0.15, 0.13, 0.07; Mn2, majority 0.99 × 3, 0.85, 0.46 and minority 0.27, 0.17, 0.10, 0.09, 0.06; Mn3, majority 0.99 × 3, 0.46, 0.44 and minority 0.33, 0.32, 0.16 × 2, 0.10; Mn4, majority 0.99 × 3, 0.53, 0.48 and minority 0.31, 0.30, 0.15, 0.13, 0.08. Other sites are left out.", "The electrons with a U may settle in several states, and this is the lowest that a search found in this cell.", "Whether the band gap is direct is left open, since the calculated cell is nearly 3 copies of a smaller one, whose bands it folds together."]}, "run_times": {"relaxation_and_ground_state": ["The learned potential PET-OMat, first guess at the structure, which DFT may not use (18 atoms): 9 s on 4 vCPUs (AMD EPYC).", "r²SCAN+U single point, 12 runs (18 atoms, spin-polarised): from 14 s (36 k-points, light settings) to 54 s (60 k-points) on 4 vCPUs, summing to 6.7 min.", "r²SCAN+U single point, 56 runs: from 10 s (18 atoms, 192 k-points, light settings) to 83 s (36 atoms, 96 k-points, spin-polarised, light settings) on 16 vCPUs, summing to 26 min.", "r²SCAN+U search for the lowest filling of the orbitals, 2 runs (18 atoms, spin-polarised, light settings): 27 s (18 k-points) and 29 s (16 k-points) on 4 vCPUs (AMD EPYC).", "r²SCAN+U relaxation, 9 runs (spin-polarised): from 35 s (18 atoms, 245 k-points, 6 steps) to 5.3 min (36 atoms, 140 k-points, 10 steps) on 16 vCPUs, summing to 18 min.", "r²SCAN+U single point with band energies, 3 runs (18 atoms, 288 k-points, spin-polarised): from 29 s (bands at 45 k-points) to 56 s (bands at 218 k-points) on 16 vCPUs, summing to 2.0 min.", "Together these used 13 vCPU-hours."]}}